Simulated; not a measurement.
{"formula": "Ni3Pt4Zn", "space_group": "I4/mmm", "property": "relaxed structure and formation energy", "method": {"name": "r²SCAN", "program": "our DFT code", "known_error": "On magnetic metals in our tests, it missed measured formation enthalpies by 0.08 eV per atom and volumes by 2% on average. Its competing phases and elements may have used one too. Put on one zero, their energies agreed within 0.13 meV per atom in nine of ten, but about one magnetic run in fifty ended in another state."}, "notes": ["A learned potential took the relaxation's first steps, and DFT finished it. No distortion of lower symmetry was looked for, except any that an order of spins or orbitals brings, so the crystal may be unstable against one.", "The values with spin–orbit coupling rest on a further run, with no atom moved and the spins started along c. All the others leave it out. In our tests on six compounds, our DFT code and VASP differed by 0.01 eV per atom on average in the coupling's effect on the formation energy.", "The hull is built from a list of measured and predicted phases of these elements, in the same method. Most of those were relaxed by a learned potential and then loosely by DFT, which in a few left the potential's cell as it was.", "In our tests the cohesive energies of 22 transition metals missed by 0.4 eV per atom on average, and a compound carries its elements' errors in proportion.", "The states at the Fermi level are averaged over about 0.1 eV.", "A label such as Ni1 counts that element's sites, in the structure's order.", "The formation energy is relative to ferromagnetic fcc Ni, fcc Pt and hcp Zn.", "Our list of phases has no other structure of this formula, so none was compared.", "r²SCAN can give a metal moments that are too large, or that the real one lacks, and can choose the wrong order."], "values": {"formation_energy_eV_per_atom": -0.249, "energy_above_hull_meV_per_atom": 8, "cohesive_energy_eV_per_atom": 5.02, "band_gap_eV": 0.0, "states_at_fermi_level_per_eV_per_atom": 0.75, "unenhanced_sommerfeld_coefficient_mJ_per_K2_per_mol_of_atoms": 1.76, "density_g_per_cm3": 15.85, "volume_Å3_per_atom": 13.38, "magnetic_order": "ferromagnetic", "kind_of_order_is_decided_in_this_method": true, "net_moment_μB_per_formula_unit": 3.79, "formation_energy_with_spin_orbit_eV_per_atom": -0.234, "band_gap_with_spin_orbit_eV": 0.0, "states_at_fermi_level_with_spin_orbit_per_eV_per_atom": 0.79, "dimensions_of_bonding": 3, "is_polar": false, "nearest_neighbours_Å": {"Ni–Pt": 2.61, "Pt–Zn": 2.65}, "neighbours": {"Ni1": "8 Pt at 2.65 Å and 4 Zn at 2.74 Å [cuboctahedron]", "Ni2": "8 Pt (4 at 2.61 and 4 at 2.62 Å) and 4 Ni at 2.74 Å [cuboctahedron]", "Pt": "6 Ni (2 at 2.61, 2 at 2.62 and 2 at 2.65 Å), 2 Zn at 2.65 Å and 4 Pt at 2.74 Å [cuboctahedron]", "Zn": "8 Pt at 2.65 Å and 4 Ni at 2.74 Å [cuboctahedron]"}, "shortest_distances_of_other_pairs_Å": {"Zn–Zn": 3.87}, "lowest_mixture_of_other_formulas": [{"formula": "NiPt", "space_group": "P4/mmm", "share_of_atoms": 0.75, "formation_energy_eV_per_atom": -0.132, "structure_is_from": "the Materials Project"}, {"formula": "PtZn", "space_group": "P4/mmm", "share_of_atoms": 0.25, "formation_energy_eV_per_atom": -0.632, "structure_is_from": "the Materials Project"}], "energy_above_that_mixture_meV_per_atom": 8}, "structure": {"cell": {"a": 3.871, "c": 14.291}, "sites": [["Ni", "2a", 0, 0, 0], ["Ni", "4e", 0, 0, 0.2496], ["Pt", "8g", 0, 0.5, 0.127], ["Zn", "2b", 0, 0, 0.5]], "relaxed_in": "r²SCAN", "before_relaxation": {"source": "a calculated one from the Alexandria database", "space_group": "I4/mmm", "cell": {"a": 3.885, "c": 14.584}, "sites": [["Ni", "2a", 0, 0, 0], ["Ni", "4e", 0, 0, 0.2493], ["Pt", "8g", 0, 0.5, 0.1269], ["Zn", "2b", 0, 0, 0.5]]}}, "notes_on_the_results": {"notes": ["The relaxed crystal is itself among the listed phases, one from Alexandria."]}, "run_times": {"relaxation_and_ground_state": ["The learned potential PET-OMat, first guess at the structure, which DFT may not use (8 atoms): 8 s on 4 vCPUs (Intel Xeon).", "Our DFT code, r²SCAN single point, 13 runs: from 6 s (8 atoms, 100 k-points, spin-polarised) to 57 s (16 atoms, 288 k-points, spin-polarised, light settings) on 4 vCPUs, summing to 4.5 min.", "Our DFT code, r²SCAN single point, 3 runs (16 atoms, spin-polarised, light settings): from 11 s (200 k-points) to 13 s (288 k-points) on 16 vCPUs, summing to 37 s.", "Our DFT code, r²SCAN relaxation, 2 runs (8 atoms, spin-polarised): 17 s (400 k-points, 5 steps) and 38 s (800 k-points, 4 steps) on 4 vCPUs (Intel Xeon 6975P-C).", "Our DFT code, r²SCAN single point with band energies (8 atoms, 800 k-points, bands at 184 k-points, spin-polarised): 37 s on 4 vCPUs (AMD EPYC 9R45).", "Our DFT code, r²SCAN single point with density of states (8 atoms, 243 k-points, 1,944-point k-mesh for the density of states, spin-polarised): 20 s on 4 vCPUs (Intel Xeon 6975P-C).", "Our DFT code, r²SCAN+SOC single point with density of states (8 atoms, 243 k-points, 1,944-point k-mesh for the density of states): 8.7 min on 4 vCPUs (Intel Xeon Platinum 8488C).", "Together these used 70 vCPU-minutes."]}}